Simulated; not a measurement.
{"formula": "Cs2Fe2O(PO4)2", "space_group": "P-1", "property": "Bader charges", "method": {"name": "r²SCAN+U (U = 2.5 eV on Fe), with Bader's analysis of the density", "program": "our DFT code", "known_error": "In our tests on over 100 crystals, our DFT code's and VASP's mean charges of an element differed by 0.01 e in the median, and by about 0.3 e at most, in perchlorates, where our DFT code's match a calculation with all the electrons."}, "notes": ["Sites are numbered by element in the order of the structure's list, and are given only where an element's atoms differ by 0.05 e or more.", "A Bader charge is not an oxidation state: in a salt it's usually smaller, and in an alloy it also counts how the atoms share the space.", "Our own script averages the atoms' charges, and gives any maximum of the density on a bond between two like atoms of a non-metal or metalloid to those atoms.", "The remaining notes are on the crystal's structure and ground state.", "In our tests on oxides, the gap in r²SCAN with a U missed measured ones by 0.5 eV on average, and was about as often too wide as too narrow.", "r²SCAN+U can choose the wrong magnetic order, or give one to a crystal that really has none."], "structure": {"cell": {"a": 5.036, "b": 7.26, "c": 8.08, "alpha": 95.79, "beta": 107.14, "gamma": 108.82}, "sites": [["Cs", "2i", 0.2125, 0.7966, 0.6504], ["Fe", "2i", 0.1693, 0.2461, 0.9696], ["P", "2i", 0.3807, 0.6528, 0.2354], ["O", "1a", 0, 0, 0], ["O", "2i", 0.074, 0.6746, 0.2121], ["O", "2i", 0.3146, 0.4249, 0.1931], ["O", "2i", 0.4006, 0.2456, 0.5821], ["O", "2i", 0.4864, 0.7438, 0.0879]], "relaxed_in": "r²SCAN+U (U = 2.5 eV on Fe)", "starting_structure": "a calculated one from the Open Quantum Materials Database"}, "values": {"mean_charges_e": {"Cs": 0.91, "Fe": 1.89, "P": 3.86, "O": -1.48}, "charges_of_unlike_sites_e": {"O1": -1.18, "O2": -1.49, "O3": -1.5, "O4": -1.57, "O5": -1.51}, "mean_basin_volumes_Å3": {"Cs": 37.1, "Fe": 9.7, "P": 2.9, "O": 17.8}}, "ground_state": {"method": "r²SCAN+U", "program": "our DFT code", "energy_above_hull_meV_per_atom": 15, "magnetic_order": "antiferromagnetic"}, "run_times": {"this_property": ["Our DFT code, r²SCAN+U single point with Bader charges (30 atoms, 84 k-points, spin-polarised): 62 s on 16 vCPUs (AMD EPYC)."]}}